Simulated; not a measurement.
{"formula": "CaYFe2O6", "space_group": "Pmn2_1", "property": "Bader charges", "method": {"name": "r²SCAN+U (U = 2.5 eV on Fe), with Bader's analysis of the density", "program": "our DFT code", "known_error": "In our tests on over 100 crystals, our DFT code's and VASP's mean charges of an element differed by 0.01 e in the median, and by about 0.3 e at most, in perchlorates, where our DFT code's match a calculation with all the electrons."}, "notes": ["Sites are numbered by element in the order of the structure's list, and are given only where an element's atoms differ by 0.05 e or more.", "A range is over the atoms of one site, which the magnetic order or its distortion makes unlike.", "A Bader charge is not an oxidation state: in a salt it's usually smaller, and in an alloy it also counts how the atoms share the space.", "Our own script averages the atoms' charges, and gives any maximum of the density on a bond between two like atoms of a non-metal or metalloid to those atoms.", "The remaining notes are on the crystal's structure and ground state.", "In our tests on oxides, the gap in r²SCAN with a U missed measured ones by 0.5 eV on average, and was about as often too wide as too narrow.", "r²SCAN+U can choose the wrong magnetic order, or give one to a crystal that really has none."], "caution": "The crystal's structure or ground state is in some doubt; see the notes after the results.", "values": {"mean_charges_e": {"Ca": 1.6, "Y": 2.25, "Fe": 1.92, "O": -1.28}, "charges_of_unlike_sites_e": {"O1": -1.24, "O2": -1.25, "O3": {"from": -1.34, "to": -1.26}, "O4": {"from": -1.35, "to": -1.25}}, "mean_basin_volumes_Å3": {"Ca": 11.1, "Y": 12.0, "Fe": 7.1, "O": 12.2}}, "structure": {"cell": {"a": 7.46, "b": 5.604, "c": 5.297}, "sites": [["Ca", "2a", 0, 0.1918, 0], ["Y", "2a", 0, 0.6742, 0.4674], ["Fe", "4b", 0.2495, 0.2397, 0.4827], ["O", "2a", 0, 0.2733, 0.572], ["O", "2a", 0, 0.7771, 0.8839], ["O", "4b", 0.1983, 0.9361, 0.2888], ["O", "4b", 0.2049, 0.4475, 0.1989]], "relaxed_in": "r²SCAN+U (U = 2.5 eV on Fe)", "starting_structure": "a guess, made by putting other elements into another crystal's structure, and relaxing or resizing it with learned potentials"}, "ground_state": {"method": "r²SCAN+U", "program": "our DFT code", "energy_above_hull_meV_per_atom": 5, "magnetic_order": "antiferromagnetic"}, "notes_on_the_results": {"notes": ["The remaining notes are on the crystal's structure and ground state.", "A distortion to a lower symmetry strains the crystal by up to 0.8% and shifts atoms by up to 0.07 Å, which is averaged out in the structure that is given."]}, "run_times": {"this_property": ["Our DFT code, r²SCAN+U single point with Bader charges (20 atoms, 512 k-points, spin-polarised): 3.4 min on 16 vCPUs (AMD EPYC)."]}}